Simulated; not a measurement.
{"property": "energy of a planar fault in a random alloy", "host": "Ru", "host_structure": "hcp", "alloy": "Ru(1−x)Pt(x) at x = 0.167", "fault": "I2 stacking fault on (0 0 0 1)", "series": ["The I2 stacking fault on (0 0 0 1) in hcp Ru(1−x)Pt(x)"], "definition": "The energy is the excess over the same cell before it slips, for each unit of area. It's the mean over six planes, each slipped in turn, with no atoms changing places, and so with no segregation. The alloy is taken as random, in the host's structure, and needn't be stable so.", "method": "r²SCAN, with plane waves and PAW, in a leaning periodic cell of 72 atoms with no vacuum, and one fault in its 13 Å. The cell is a special quasirandom one of our own making, with as many guests in each plane, annealed so that their pairs, and the changes in those on slipping, are near a random alloy's. Its volume and c/a and atoms were relaxed. After each slip the atoms and the cell's height relaxed again. The plane waves faded out smoothly about a cutoff of 570 eV, with Gaussian smearing of 0.2 eV, and energies are taken to zero width. It was relaxed on 3×3×2 k-points, and its energy is on 6×6×4. The DFT code's search for lower electronic states ran on each final structure, on the coarser mesh, and included magnetic ones. PBEsol and RPBE repeated every slip as single points on r²SCAN's structures, at 360 and 360 eV. The structures were scaled by 0.996 for PBEsol and 1.011 for RPBE, which brings the pure host to that functional's own volume. There is no spin–orbit coupling, and no vibration or temperature. r²SCAN took 3 such cells, from different seeds, and the energy is their mean. The other methods took the first alone, and add r²SCAN's change from that to the mean. The details below are the first's.", "known_errors": "The changes from the pure host missed their check against six measured alloys, of Cu, Ag, Ni and Ge. All fell, as measured, but five fell too far, and the median error was 91% (19 mJ/m²). In Cu that can take the energy below zero, where the measured ones stay positive. The one semiconductor was GeSi, whose measured change is within its own error. Real alloys needn't be random. Denser k-meshes moved three metallic alloys' energies by about 2 mJ/m² or less, which is up to a third of a small one. Six pure metals in this short cell were within 3 mJ/m² of their own records, which is 16% for Ag. Dilute cells from different seeds can be alike, and then understate the error. ", "fault_energy_mJ_per_m2": {"r2SCAN": 337, "PBEsol": 346, "RPBE": 298}, "agreement": "The methods agree on the sign. They span 48, or 15% of their mean size.", "by_cell_r2SCAN_mJ_per_m2": [325, 344, 342], "by_slip_mJ_per_m2": {"r2SCAN": [340, 296, 342, 301, 318, 348], "PBEsol": [348, 309, 349, 314, 329, 356], "RPBE": [299, 262, 302, 265, 280, 307]}, "standard_deviation_of_single_slips_r2SCAN_mJ_per_m2": 22.4, "at_the_fault_r2SCAN": {"on_the_coarser_mesh_mJ_per_m2": 309, "expansion_along_the_normal_ang": 0.08, "bonds_across_a_plane": {"Pt–Pt": {"count": 1.0, "mean_ang": 2.728}, "Pt–Ru": {"count": 10.0, "mean_ang": 2.726}, "Ru–Ru": {"count": 25.0, "mean_ang": 2.718}}}, "before_the_slip_r2SCAN": {"a_ang": 2.719, "c_ang": 4.306, "a_over_the_host's": 1.0056, "bonds_in_the_cell": {"Pt–Pt": {"count": 12.0, "mean_ang": 2.743}, "Pt–Ru": {"count": 120.0, "mean_ang": 2.713}, "Ru–Ru": {"count": 300.0, "mean_ang": 2.682}}, "mean_bader_charges_e": {"Pt": -0.47, "Ru": 0.09}, "cell_ang": [[8.158, -4.71, 0.0], [0.0, 9.42, 0.0], [0.0, 0.0, 12.918]], "atoms_ang": ["Pt 1.369 0.802 1.070", "Ru 2.723 3.156 1.029", "Ru 4.089 0.789 1.137", "Ru 5.429 3.158 1.074", "Ru 6.806 0.743 1.096", "Pt -0.017 7.820 1.071", "Ru 1.357 5.465 1.081", "Ru 2.735 -1.591 1.105", "Ru 4.070 5.493 1.022", "Ru 5.459 -1.557 1.078", "Ru 6.776 -3.905 1.049", "Ru -0.013 3.161 1.079", "Ru 2.702 1.554 3.256", "Pt 4.047 3.906 3.191", "Ru 5.462 1.545 3.207", "Ru 6.836 3.929 3.242", "Ru -0.004 6.256 3.254", "Ru 1.354 -0.792 3.274", "Ru 2.670 6.301 3.208", "Ru 4.071 -0.776 3.235", "Pt 5.448 -3.112 3.214", "Ru 6.823 -0.774 3.232", "Ru 0.017 1.578 3.249", "Ru 1.338 3.924 3.234", "Ru 1.350 0.772 5.366", "Ru 2.673 3.125 5.385", "Ru 4.078 0.766 5.327", "Pt 5.465 3.134 5.381", "Ru 6.826 0.751 5.364", "Ru 0.023 7.840 5.387", "Ru 1.333 5.484 5.376", "Ru 2.703 -1.553 5.378", "Pt 4.055 5.534 5.418", "Ru 5.460 -1.539 5.412", "Ru 6.828 -3.906 5.396", "Ru -0.008 3.147 5.375", "Pt 2.710 1.570 7.519", "Ru 4.067 3.962 7.586", "Pt 5.476 1.561 7.554", "Ru 6.817 3.965 7.560", "Ru 0.029 6.267 7.539", "Ru 1.336 -0.810 7.491", "Ru 2.693 6.271 7.532", "Ru 4.086 -0.812 7.513", "Ru 5.462 -3.135 7.565", "Ru 6.821 -0.803 7.537", "Ru -0.037 1.576 7.509", "Ru 1.344 3.944 7.532", "Pt 1.333 0.795 9.707", "Ru 2.729 3.177 9.708", "Ru 4.112 0.800 9.698", "Ru 5.437 3.171 9.685", "Ru 6.830 0.756 9.696", "Ru -0.033 7.828 9.685", "Ru 1.350 5.470 9.687", "Pt 2.722 -1.595 9.668", "Ru 4.086 5.486 9.697", "Ru 5.479 -1.571 9.662", "Ru 6.780 -3.914 9.688", "Ru -0.006 3.162 9.687", "Ru 2.710 1.600 11.826", "Ru 4.067 3.949 11.836", "Pt 5.470 1.594 11.851", "Ru 6.802 3.962 11.817", "Ru 0.027 6.252 11.814", "Ru 1.336 -0.809 11.837", "Ru 2.694 6.250 11.871", "Pt 4.077 -0.801 11.864", "Ru 5.449 -3.148 11.835", "Ru 6.834 -0.805 11.837", "Ru -0.036 1.582 11.851", "Ru 1.355 3.929 11.839"]}, "run_times": ["r²SCAN relaxation of the perfect crystal, in the DFT code (2 atoms): 19 s on 8 vCPUs (AMD EPYC).", "r²SCAN relaxation and single point of the perfect alloy, in the DFT code, 3 runs (72 atoms): 980 to 1,037 s each on 16 vCPUs (AMD EPYC).", "r²SCAN relaxation and single point of the alloy, slipped on one plane, in the DFT code, 18 runs (72 atoms): 858 to 1,260 s each on 16 vCPUs (AMD EPYC).", "PBEsol search for the perfect crystal's volume, in the DFT code (2 atoms): 7 s on 8 vCPUs (AMD EPYC).", "PBEsol single points on r²SCAN's structures, in the DFT code, 7 runs (72 atoms): 183 to 243 s each on 16 vCPUs (AMD EPYC).", "RPBE search for the perfect crystal's volume, in the DFT code (2 atoms): 9 s on 8 vCPUs (AMD EPYC).", "RPBE single points on r²SCAN's structures, in the DFT code, 7 runs (72 atoms): 204 to 278 s each on 16 vCPUs (AMD EPYC)."]}